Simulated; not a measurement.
{"reaction": "AlH3(PH3) → AlH3 + PH3", "what": "Loss of PH3 from trihydrido(phosphine)aluminium as a neutral molecule, in the gas", "ligands": {"PH3": "phosphine"}, "about": "Each species is calculated as one uncharged molecule in vacuum, in its lowest form found, whatever its form in a real solid, liquid or vapour. Molecules are chosen to fill series, and some have never been made.", "series": ["Loss of PH3 from MH3(PH3) as a neutral molecule, in the gas", "Loss of L from AlH3L as a neutral molecule, in the gas", "Loss of PH3 from Al(PH3)Z3 as a neutral molecule, in the gas"], "method": {"program": "The DFT code, in Gaussian basis sets, with all electrons and scalar relativity (X2C).", "structures": "Shapes, conformers and spins were searched with the learned potential OrbMol-v2. The lowest few of each spin were then relaxed in PBE0-D3(BJ), which also gave the harmonic vibrations. That used x2c-TZVPPall on C and H, and the energies' basis on other atoms.", "energies": "Single points on those structures, each with a search for lower electronic states, in x2c-TZVPPall (quadruple zeta from K on) with added diffuse functions, and with no counterpoise correction. Open shells are unrestricted, and so is a singlet where that lowers it. Each species has the spin that is lowest in ωB97M-V, which is the main method. ωB97M(2) is a double hybrid.", "CCSD(T)": "On restricted Hartree–Fock orbitals, in x2c-TZVPPall, plus MP2's change on going to x2c-QZVPPall with added diffuse functions. Hf to Hg instead have cc-pwCVTZ-PP and cc-pwCVQZ-PP, with core potentials. The valence is correlated, with any shells just under it, and the rest is frozen. It isn't extrapolated to a complete basis.", "thermal_terms": "An ideal gas at 1 bar, of rigid rotors with PBE0-D3(BJ)'s unscaled harmonic vibrations. The entropy of modes under about 100 cm⁻¹ is damped by Grimme's formula. Only one conformer counts, so entropies and free energies of floppy molecules are rough. All the methods share these terms, and the spin–orbit shift.", "charges_and_bond_orders": "Intrinsic charges and spin populations come from the DFT code's own form of intrinsic atomic orbitals, and bond orders are Wiberg–Mayer indices in similar orbitals.", "spin_orbit_coupling": "Only degenerate radicals' first-order lowering is counted, from their PBE0 orbitals, or for a free atom from the DFT code's built-in PBE atom."}, "check_against_measurements": "On 25 measured binding enthalpies of neutral ligands (mostly CO on transition metals, and amines and ethers on group 13), ωB97M-V is off by a mean of 13 kJ/mol (12%), and misses the marks that were set beforehand. Its changes between like molecules are 52% off, and 23 of the 27 clear ones have the right sign. The other methods' mean errors are PBE0-D3(BJ) 14% (a miss), r²SCAN-D4 17% (a miss), ωB97M(2) 27% (a miss), CCSD(T) 9.9% on 18. CCSD(T)'s leaves out 2 cases with a free Cu atom or opposed spins, withheld by a rule made after this check showed that such values can be far off.", "check_of_the_search": "Of 139 random reactions that were searched again, with 2.5 times the effort and other random starts, 0 of 263 species and 2 of 32 saddles came out over 4 kJ/mol lower. The largest fall in a barrier was 41 kJ/mol (13%). The reaction enthalpies moved by a mean of 0.1 kJ/mol (0.04%). That leaves out 1 whose repeat hadn't ended.", "products_less_reactants": {"enthalpy_at_298_K_kJ_per_mol": {"ωB97M-V": 54.6, "PBE0-D3(BJ)": 68.1, "r²SCAN-D4": 67.0, "ωB97M(2)": 55.1, "CCSD(T)": 55.3}, "agreement": "The 5 values agree on its sign. They span 13 kJ/mol, or 25% of ωB97M-V's.", "its_parts_kJ_per_mol": {"ωB97M-V electronic energy": 62.2, "spin–orbit shift": 0.0, "PBE0-D3(BJ) zero-point energy": -10.4, "heating to 298 K": 2.8}, "PBE0-D3(BJ)_entropy_at_298_K_J_per_mol_K": 122, "ωB97M-V_Gibbs_energy_at_1_bar_kJ_per_mol": {"298 K": 18, "500 K": -6, "700 K": -30}, "D3(BJ)_dispersion's_part_of_PBE0's_value_kJ_per_mol": 6.2}, "the_broken_bond_in_PBE0-D3(BJ)": {"ligand": "PH3", "distances_Å": {"Al–P": 2.515}, "bond_order": 0.58, "relaxed_force_constant_N_per_m": 62, "ligand's_intrinsic_charge_e": 0.32, "ligand's_Bader_charge_e": 0.01, "electronic_energy_to_part_the_unrelaxed_fragments_kJ_per_mol": 89, "their_relaxation_afterwards_kJ_per_mol": {"the rest": -9, "the ligand": -5}}, "ceilings_on_the_rate": {"method": "A rough ceiling, as no path was searched: the equilibrium constant, times the rate at which the two products would rejoin if every collision of hard spheres 5 Å across did so, and at most kT/h. A barrier to rejoining, a change of spin or the need to line up makes the real rate lower, perhaps by powers of ten. It's the forward rate alone, in the high-pressure limit, so a small molecule at a reactor's pressure can be far slower, and a surface far faster. The rates aren't checked against measurements, and an error of 10 kJ/mol changes one 8-fold at 300 °C. The methods share their entropies, whose error can be tenfold too, and isn't in the spread.", "200 °C": {"log10_of_the_rate_per_s": {"ωB97M-V": 10.3, "PBE0-D3(BJ)": 8.8, "r²SCAN-D4": 9.0, "ωB97M(2)": 10.3, "CCSD(T)": 10.2}, "spread_across_methods_in_powers_of_ten": 1.5, "in_ωB97M-V": {"set_by": "the products' parting", "ΔH_kJ_per_mol": 53, "log10_of_the_prefactor_of_exp(−ΔH/RT)_per_s": 16.1}}, "300 °C": {"log10_of_the_rate_per_s": {"ωB97M-V": 11.3, "PBE0-D3(BJ)": 10.1, "r²SCAN-D4": 10.2, "ωB97M(2)": 11.3, "CCSD(T)": 11.2}, "spread_across_methods_in_powers_of_ten": 1.2, "in_ωB97M-V": {"set_by": "the products' parting", "ΔH_kJ_per_mol": 51, "log10_of_the_prefactor_of_exp(−ΔH/RT)_per_s": 16.0}}, "400 °C": {"log10_of_the_rate_per_s": {"ωB97M-V": 12.0, "PBE0-D3(BJ)": 10.9, "r²SCAN-D4": 11.0, "ωB97M(2)": 11.9, "CCSD(T)": 11.9}, "spread_across_methods_in_powers_of_ten": 1.0, "in_ωB97M-V": {"set_by": "the products' parting", "ΔH_kJ_per_mol": 50, "log10_of_the_prefactor_of_exp(−ΔH/RT)_per_s": 15.8}}}, "species": [{"species": "AlH3(PH3)", "name": "trihydrido(phosphine)aluminium", "formula": "H6AlP", "spin": "singlet", "starts_relaxed": {"by the learned potential": 32, "by DFT, until clearly higher": 4}, "in_PBE0-D3(BJ)": {"bonds_to_the_centre": [{"ligand": "H", "count": 3, "distances_Å": {"Al–H": 1.596}, "bond_order": 0.92, "relaxed_force_constant_N_per_m": 196, "ligand's_intrinsic_charge_e": -0.23}, {"ligand": "PH3", "count": 1, "distances_Å": {"Al–P": 2.515}, "bond_order": 0.58, "relaxed_force_constant_N_per_m": 62, "ligand's_intrinsic_charge_e": 0.32}], "angles_degrees": {"H–Al–H": [119], "H–Al–P": [97]}, "centre's_charge_e": {"intrinsic": 0.39, "Bader": 2.22}, "dipole_moment_D": 4.09, "highest_filled_level_eV": -7.83, "orbital_gap_eV": 7.13, "zero_point_energy_kJ_per_mol": 121.4, "entropy_at_298_K_J_per_mol_K": 295, "strongest_harmonic_infrared_bands_[cm⁻¹,km/mol]": [[695, 618], [750, 295], [994, 30], [1863, 546], [2483, 23]], "atoms_Å": "Al 0.000 0.000 0.000; H 1.144 -1.014 -0.462; H -0.857 0.749 -1.120; H -0.626 -0.165 1.459; P 1.515 1.931 0.546; H 2.505 1.767 1.535; H 2.325 2.473 -0.472; H 0.945 3.130 1.019"}}, {"species": "AlH3", "name": "aluminium trihydride", "formula": "H3Al", "spin": "singlet", "starts_relaxed": {"by the learned potential": 16, "by DFT, until clearly higher": 3}, "in_PBE0-D3(BJ)": {"bonds_to_the_centre": [{"ligand": "H", "count": 3, "distances_Å": {"Al–H": 1.584}, "bond_order": 0.93, "relaxed_force_constant_N_per_m": 212, "ligand's_intrinsic_charge_e": -0.23}], "angles_degrees": {"H–Al–H": [120]}, "centre's_charge_e": {"intrinsic": 0.7, "Bader": 2.22}, "dipole_moment_D": 0.0, "highest_filled_level_eV": -8.57, "orbital_gap_eV": 6.8, "zero_point_energy_kJ_per_mol": 48.1, "entropy_at_298_K_J_per_mol_K": 208, "strongest_harmonic_infrared_bands_[cm⁻¹,km/mol]": [[702, 324], [785, 414], [1927, 516]], "atoms_Å": "Al 0.000 0.000 0.000; H 0.311 0.949 -1.230; H 1.128 -0.303 1.071; H -1.438 -0.645 0.160"}}, {"species": "PH3", "name": "phosphine", "formula": "H3P", "smiles": "P", "spin": "singlet"}], "run_times": ["search over shapes, conformers and spins, with the learned potential OrbMol-v2, 3 runs (4 to 8 atoms): 8 to 21 s each on 4 vCPUs (AMD EPYC, Intel Xeon).", "PBE0-D3(BJ) relaxations and vibrations, in the DFT code, 3 runs (4 to 8 atoms): 8 to 103 s each on 4 vCPUs (AMD EPYC).", "single points in four functionals, with PBE0's charges and bond orders, in the DFT code, 3 runs (4 to 8 atoms): 8 to 36 s each on 4 vCPUs (AMD EPYC).", "CCSD(T) in a triple-zeta basis, and MP2 in a quadruple-zeta one, in the DFT code (8 atoms): 10 s on 8 vCPUs (AMD EPYC).", "CCSD(T) in a triple-zeta basis, and MP2 in a quadruple-zeta one, in the DFT code, 2 runs (4 atoms): 4 to 5 s each on 4 vCPUs (AMD EPYC).", "PBE0-D3(BJ) single points of the two unrelaxed fragments, in the DFT code (4 atoms): 8 s on 4 vCPUs (AMD EPYC)."]}